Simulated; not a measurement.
{"formula": "MgTe", "space_group": "P6_3mc", "property": "point defect", "of": {"defect": "Te vacancy"}, "method": {"name": "r²SCAN+rVV10 supercell at one k-point, searched from several starting structures in PBEsol, corrected for its size, and set against HSE06's band edges", "program": "VASP 6.6.1, with our DFT code for the band edges and the permittivity, and pydefect 0.10.1 for the correction", "known_error": "Seven anion vacancies' levels were 0.6 eV from measured ones on average; formation energies were 0.5 eV off for Schottky and Frenkel pairs, nearly all in halides, and a like calculation of neutral oxygen vacancies was 0.8 eV off."}, "notes": ["Charges from +2 to −4 were calculated, in a supercell of 48 atoms whose images lie 11.8 Å apart. There, at one mean-value k-point, away from Γ, VASP relaxed 20 defect structures with PBEsol, and then, with r²SCAN+rVV10, the best at each charge that the defect held. A relaxation stops, often at its first step in the second functional, once it is predicted to gain under 4 meV more in the first or 8 meV in the second, and that gain is counted. One that runs out of steps may have up to 50 meV left. The size correction (after Kumagai and Oba) uses a static permittivity of 7.1 to 7.5 by axis.", "The remaining notes are on the crystal's structure and ground state.", "The gap in r²SCAN+rVV10 is typically 20 to 30% too narrow, by our tests.", "With spin–orbit coupling a gap in r²SCAN+rVV10 is usually too narrow, so it needn't be nearer the real one than the gap without."], "caution": "Some of these results are doubtful; see the notes after them.", "structure": {"cell": {"a": 4.559, "c": 7.426}, "sites": [["Mg", "2b", "1/3", "2/3", 0], ["Te", "2b", "1/3", "2/3", 0.3762]], "relaxed_in": "r²SCAN+rVV10", "starting_structure": "a measured one from the Crystallography Open Database"}, "values": {"host_band_gap_eV": 3.38, "stable_charges": [2, 0, -1], "further_charges_may_be_stable": true, "transition_levels": [{"charges": "+2/0", "above_valence_band_eV": 1.68, "below_conduction_band_eV": 1.69}, {"charges": "0/-1", "above_valence_band_eV": 2.83, "below_conduction_band_eV": 0.54}], "formation_energy_with_fermi_level_at_valence_band_top_eV": {"+2": -1.39, "+1": 0.39, "0": 1.98, "-1": 4.81, "-2": 8.23, "-3": 12.3}, "formation_energy_with_fermi_level_in_mid_gap_eV": 1.98, "growth_for_these_energies": {"favours_the_defect": "most", "chemical_potentials_from_elements_at_0_K_eV": {"Te": -2.06}, "in_equilibrium_with": ["elemental Mg"]}, "opposite_growth": {"chemical_potentials_from_elements_at_0_K_eV": {"Te": -0.09}, "in_equilibrium_with": ["solid MgTe₂ from the Materials Project"], "adds_to_formation_energy_eV": 1.97}, "unpaired_electrons": {"+2": 0, "0": 0, "-1": 1}, "capture_of_a_carrier": {"charge_before": 1, "captures": "hole", "zero_phonon_line_eV": 1.77, "relaxation_energy_eV": 1.2, "mean_phonon_energy_meV": 19, "huang_rhys_factor": 63.9, "classical_barrier_to_nonradiative_capture_eV": 0.07, "emission_peak_if_radiative_eV": null, "emission_width_at_300_K_eV": null}}, "ground_state": {"method": "r²SCAN+rVV10", "program": "our DFT code", "energy_above_hull_meV_per_atom": 0, "magnetic_order": "none"}, "notes_on_the_results": {"notes": ["Aligned by the mean electrostatic potential, HSE06's valence-band top lies 0.27 eV below r²SCAN+rVV10's, and its conduction-band bottom 0.03 eV below r²SCAN+rVV10's, whose gap is 3.14 eV with the supercell's settings. These values leave out spin–orbit coupling, which narrows the ground state's gap by 0.26 eV. Unless it is said below, a deep level stays put while those edges move, so its depth changes by that edge's shift.", "The level (+2/0) takes more than one electron at once, but there the charge +1 lies 0.09 eV higher, so near that a negative U isn't shown.", "At a charge of +2, one Mg atom nearby moves 1.4 Å away from the site, and then has 4 Te at 2.74 to 3.12 Å, while 2 other Mg atoms move 0.7 Å away from the site. At a charge of 0, one Mg atom nearby moves 1.3 Å away from the site, and then has 4 Te at 2.74 to 3.11 Å, while one other Mg atom moves 0.7 Å towards the site. At a charge of −1, with one unpaired electron and 53% of the atoms' spin on four Mg, its 4 nearest Mg (at first 2.79 Å away) move by 0.5 to 0.7 Å inwards.", "At a charge of +1 the defect can capture a hole from the valence-band top, which frees 1.77 eV. The atoms then move, by 8.9 amu^½ Å in mass-weighted distance, and give 1.20 eV to phonons, so the emission peaks at 0.58 eV. Of that relaxation, 0.12 eV is the correction for the cell's size, mostly for the ions' polarisation beyond it. The motion and its forces are only those within the cell. By the forces that set off that motion, the phonons' mean energy is 19 meV, and so the Huang–Rhys factor is 64. That makes the band 0.35 eV wide at half its height in the cold, and 0.60 eV at 300 K. The two states' parabolas cross 0.07 eV up, which is the classical barrier to capture without light. Any error in HSE06's gap passes into these energies. This capture is at the level (+2/+1), 1.77 eV above the valence-band top and 1.60 eV below the conduction-band bottom. That isn't among the levels above, since the state at a charge of +1 misses being stable by 0.09 eV where it comes nearest. In that state, with one unpaired electron and 62% of the atoms' spin on three Mg and three Te, one Mg atom nearby moves 1.4 Å away from the site, and then has 4 Te at 2.74 to 3.06 Å. Stiff modes rule the phonons' mean energy, so the Huang–Rhys factor is a lower bound. By these energies so much of what the capture frees goes to phonons that it would hardly give light, so its peak and width are only for information. In our tests in GaN, this method's emission peaks were 0.15 to 0.9 eV too low.", "With the Fermi level at the valence-band top, the formation energy is 16.85 eV at a charge of −4. By these runs that charge is never stable, and in a larger cell the defect may not keep it.", "With the Fermi level less than 0.69 eV above the valence-band top its energy is below zero, so it would form until it had pushed the Fermi level back.", "The size correction reaches 2.4 eV, so the energy at a charge of −3 is less sure. Only the nearest neighbours are listed, so longer bonds may be left out. HSE06 often makes so wide a gap too narrow, by a few tenths of an eV or, in the widest, by over 2 eV, so levels may lie further from one edge or both than is given, and one just inside the true gap may be missed. The edges' error also passes into the formation energies of charged states, and of those with a shallow or localised carrier."]}, "run_times": {"this_property": ["Our DFT code, r²SCAN single point, 2 runs (4 atoms): 2 s (75 k-points) and 3 s (320 k-points) on 4 vCPUs (AMD EPYC).", "Our DFT code, r²SCAN single point with band energies, 3 runs (4 atoms): from 2 s (75 k-points, bands at 3 k-points) to 5 s (75 k-points, bands at 60 k-points) on 4 vCPUs (AMD EPYC), summing to 10 s.", "Our DFT code, HSE06 single point with band energies (4 atoms, 48 k-points, bands at 3 k-points): 14 s on 16 vCPUs (Intel Xeon).", "Our DFT code, r²SCAN DFPT Γ-point phonons, permittivity and Born charges with their ground state (4 atoms, 75 k-points, 600-point k-mesh for the field's response in a reduced basis): 68 s on 4 vCPUs (AMD EPYC).", "pydefect, finite-size charge corrections, 24 runs: 2 to 3 s each on 4 vCPUs, summing to 50 s.", "Its runs, timed or not, include those on the perfect crystal, and any on an element, but not those behind its hull of competing phases."]}}